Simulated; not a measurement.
{"title": "A matched pair for the selective deposition of HfO₂: HfCp₂Cl₂, with BuSH as the inhibitor, on W(110) and on Si₃N₄", "precursor": "HfCp₂Cl₂ [dichlorobis(cyclopentadienyl)hafnium]", "inhibitor": "BuSH [butanethiol]", "co-reactant": "H₂O [water]", "series": ["Selective deposition: each precursor, after BuSH [butanethiol], on two surfaces. The first is bare W(110), and the second is amorphous Si₃N₄ with 4.3 NH₂ and 4.3 NH per nm²", "Selective deposition: HfCp₂Cl₂ [dichlorobis(cyclopentadienyl)hafnium], after each inhibitor, on two surfaces. The first is bare W(110), and the second is amorphous Si₃N₄ with 4.3 NH₂ and 4.3 NH per nm²"], "method": "Plane-wave PAW DFT, on periodic slabs. Learned potentials quenched any glass and proposed the poses and paths, and r²SCAN+rVV10 refined the lowest, so it gives the structures, bond lengths and charges. The other functionals' energies are single points on those structures, with hybrids only where the slab has a gap. A lower pose or path may exist, and only a few sorts of first reaction were searched. On a layer those were up to three sorts at what is left of the surface, and one attack on the inhibitor.", "known_errors": "Such calculations failed our test of whether they predict a measured selectivity. A kinetic rule, which we fixed beforehand, turned their energies into a call of growth on one surface, on the other, or with no selectivity. It was right for 22 of 50 published cases (44%), where always saying “no selectivity” is right for 25. Of the 25 selective cases it got 6 and had 3 backwards, and it called 9 of the other 25 selective. Where all the functionals agreed it was right for 19 of 38. On 24 further cases it got 11, as does that same guess. This tests the slabs, the energies and that rule together, and says nothing of any one energy's accuracy. The simpler comparisons of rates that are given here weren't tested themselves, and neither they nor the methods' agreement should be read as a forecast of whether or where a film grows. Each surface is one small, ideal patch, which is taken to stay as it is. A rate is that of the most reactive site that was found, however scarce, so a face with few such sites can seem as reactive as one with many. Steps, grain boundaries, dirt, later reactions, the precursor's decomposition in the gas and the growth of nuclei are left out, so a ratio of first steps' rates isn't a film's selectivity. This method's transition states missed our check against measurements: r²SCAN+rVV10 put 18 of 19, mostly of small molecules on silicon and metals, lower against the gas than experiments do, and was off by 0.38 eV on average (76% of their mean size, or 3.7 decades in a rate at 250 °C), and rev-vdW-DF2 by 0.30 eV (59%). A second check judged r²SCAN+rVV10's mean errors by pass marks that we fixed beforehand. Its measurements are mostly of small molecules, and its desorptions mostly of weakly bound ones, near 200 K. The 55 free-energy barriers to desorption from metals were 22% off, mostly too high, which passes, but is no better than guessing one value for all (rev-vdW-DF2 was 30% off, mostly too low, and misses). Without Au and Ag r²SCAN+rVV10's error is 32%, which would miss. The 31 on bare oxides and graphite were 18% off, which passes (rev-vdW-DF2 was 29% off, and misses). The 20 prefactors of desorption were 1.5 decades off, mostly too high, which only just passes, but is no better than guessing one value for all. The 16 free-energy barriers to a first reaction on metals were 26% off, mostly too low, which misses (rev-vdW-DF2 was 26% off, mostly too low, and misses). The 14 free-energy barriers to a layer's decomposition on metals were 51% off, mostly too high, which misses, and is no better than guessing one value for all (rev-vdW-DF2 was 50% off, and misses). The worst was four times too high, in a perfect layer that left its fragments no free site, and 3 more layers gave no value. The 10 chances that a precursor reacts at a collision were 4.2 decades off, too high in 8, which misses, and is no better than guessing one value for all (rev-vdW-DF2 was 4.0 decades off, too high in 8, and misses). About half of those references are our estimates from the dose that saturates a face, whereas the calculation is for its best site. The 12 chances that H₂ or CH₄ reacts at a collision with a metal were 1.6 decades off, too high in 12, which passes (rev-vdW-DF2 was 1.0 decades off, too high in 10, and passes). The 43 full layers' densities were 27% off, which misses. On metals the outcome was right for 42 of 43 molecules that react on heating, and 18 of 27 that leave whole, which misses. Another 5 of its slowest cases hadn't ended. No rate was checked for a precursor of Mo, Ru or Hf, on a native oxide, or for any precursor on a layer. The Si₃N₄ slab isn't in its lowest form. The values here count from the slab as it was prepared, unless they say otherwise.", "definitions": "Energies are electronic ones, in eV, with no zero-point term. A binding energy, a top and a reaction energy count from the surface and the molecule apart, and are negative where they lie lower. A reaction's top is its highest saddle, or what stands in for one, and its products may lie higher still. Its barrier is that top above the whole molecule's bound state, as it's given. No barrier was searched between that state and the gas or a path's start, so the desorption barrier is taken as the binding's size. A reaction's values are those of the site where its path was followed, and its product may lie lower at another. A table of the fastest reaction's rates takes each method's own fastest at each temperature. But on a layer each reaction's way in from the gas was followed too, and gives the top where it's the harder step. A layer's loss counts from the intact layer, with any co-reactant apart. It's that of one of the better-held molecules, so a weaker one may go sooner, and the last ones later. A method that has no value for it is given r²SCAN+rVV10's in the fates. Those and the uptakes are a freshly dosed layer's, before any co-reactant. A star marks what is bound to the surface, and ·H a molecule or ligand that has taken up a hydrogen.", "rates": {"about": "Rates are by transition-state theory, from each named method's energies on r²SCAN+rVV10's structures, with a value for each temperature. The spread is the range of the methods' logarithms. rev-vdW-DF2 and optB88-vdW are close kin, so their agreement shows little. Gases are ideal, with their translation, rigid rotation, symmetry number and spin. Calculated vibrations are r²SCAN+rVV10's harmonic ones, of the whole molecule and of the surface's light atoms that it engages. A small imaginary one counts as real, and any under 50 cm⁻¹ is raised to that. Estimated vibrations come from a rule of ours, which turns a gas's rigid motions into soft vibrations and is fitted to calculated ones, so their prefactors are only typical ones. On 919 calculated states, most of them outside that fit, it misses the free energy's thermal part by 12% on average (about 13-fold in a rate at 280 °C), and by far more with bulky ligands, so it's shifted to match a like calculated state where there is one. For a bulky precursor that is bonded or reacting on an insulator's layer, that shift instead comes from fits of ours to how tightly its structure is held, made on about 4,000 calculated states. With each face left out in turn, they miss those states' thermal part by 5% on average (about threefold in a rate at 250 °C). They're less sure in the most crowded states, and at a top that is no saddle. On a conductor's layer the same fits are used, and are less sure, since they were made on insulators. They're corrected there by half of their mean miss on the clean face, for that precursor or else for others. Every site is taken to cover 0.2 nm², to match the calculated one, to ignore its neighbours and to trap each molecule that strikes it while it's empty. Desorption follows from that by detailed balance. “At once” marks a constant over kT/h, about 10¹³ s⁻¹, where this theory fails and no spread is given. A reaction's rate is how fast an unreacted site is converted for good, if that were its only reaction. A product can fall back until its by-product leaves, or until a further step uses it up, which is assumed to take a second. Only the time that a site spends unreacted is counted, so a rate can exceed that step's. A reaction with no barrier, whose product lies below the bound molecule, is taken straight from the gas, with no wait as that molecule, so its rate is an upper limit. A layer's group that leaves as a molecule counts as lost only once it's in the gas. An H atom that splits off an arriving molecule on a metal is assumed not to return. The rate includes the wait for a molecule, so it can't exceed the collisions, and methods that all reach that limit may still differ on the barrier. Tunnelling, other conformers and a weakly bound molecule's free gliding are left out, so the spread isn't the whole error. These are single steps on an ideal face, and not rates of growth.", "celsius": [150, 250, 350], "pressures_Pa": {"precursor": 10, "inhibitor": 100, "co-reactant": 100}}, "surfaces": {"W(110)": {"is": "bare W(110)", "work_function_eV": {"r²SCAN+rVV10": 4.99}}, "Si₃N₄": {"is": "amorphous Si₃N₄ with 4.3 NH₂ and 4.3 NH per nm²", "note": "This is one patch of 1.2 nm² of one glass, whose sites differ from each other and from other patches'. Its top has tetrahedra that share an edge, which may be unusually reactive.", "its_form_here": "These are the values of another form of the surface, 0.02 eV below the prepared one in r²SCAN+rVV10, to which it relaxed once a molecule was taken off.", "slab's_band_edges_from_the_vacuum_eV": {"r²SCAN+rVV10": {"highest_filled": -4.76, "lowest_empty": -0.85}, "HSE06-D3(BJ)": {"highest_filled": -5.39, "lowest_empty": -0.79}}}}, "precursor_on_the_clean_surfaces": {"W(110)": {"cell": "1.13 nm², 64 atoms before the gas, 3×3 k-points and 510 eV", "doubts": ["Some of these results are doubtful; see the notes after them."], "whole_molecule": {"held_by": "4 bonds between its C and the face's W, 4 bonds between its Cl and the face's W, 3 bonds between its Hf and the face's W and 1 bond between its H and the face's W", "shortest_distances_Å": {"its C to the face's W": 2.22, "its Cl to the face's W": 2.51, "its Hf to the face's W": 3.09}, "its_most_stretched_bond": "Hf–C, by 23%", "bader_charge_of_the_bound_molecule_e": -1.36, "binding_energy_eV": {"r²SCAN+rVV10": -2.34, "rev-vdW-DF2": -1.89, "optB88-vdW": -1.59, "spread": "0.75 eV (32%)"}, "vibrations": "calculated", "desorption": {"log10_prefactor_per_second_at_250_C": 18.8, "log10_rate_constant_per_second": {"r²SCAN+rVV10": [-10.9, -5.2, -1.4], "rev-vdW-DF2": [-5.5, -0.9, 2.3], "optB88-vdW": [-2.0, 2.0, 4.7], "spread": [8.9, 7.2, 6.1]}}}, "fastest_reaction_by_r²SCAN+rVV10_at_250_C": {"equation": "HfCp₂Cl₂ → Hf(C₅H₅)₂Cl* + Cl*", "doubts": ["Some of these results are doubtful; see the notes after them."], "sort": "scission of its Hf–Cl bond", "bader_charge_of_the_gas's_atoms_at_its_end_e": -0.89, "reaction_energy_eV": {"r²SCAN+rVV10": -2.8, "rev-vdW-DF2": -2.36, "optB88-vdW": -2.14, "spread": "0.66 eV (24%)"}, "vibrations": "calculated", "notes_on_the_results": {"doubts": ["No barrier was found on the path to its product, so its rate is an upper limit.", "Its reaction energy is that of a lower form of the product, to which no way was calculated."]}}, "other_reactions": [{"equation": "HfCp₂Cl₂ → HfC₁₀H₈Cl* + H* + H* + Cl*, in which further bonds part too", "doubts": ["Some of these results are doubtful; see the notes after them."], "r²SCAN+rVV10": {"reaction_energy_eV": -6.07}, "notes_on_the_results": {"doubts": ["One of its bonds parts where no saddle was located, so its saddle is that of another stage.", "Its saddle is very loose, or another motion's.", "Bonds other than its own changed too, and the energies include that.", "Its reaction energy is that of a lower form of the product, to which no way was calculated."]}}], "notes_on_the_results": {"doubts": ["The bound molecule has a bond far longer than in the gas (Hf–C, by 23%), so it's only loosely called whole."]}}, "Si₃N₄": {"cell": "1.16 nm², 105 atoms before the gas, 1×1 k-points and 510 eV", "whole_molecule": {"held_by": "no bond or hydrogen bond, going by distances", "shortest_distances_Å": {"its C to the face's H": 2.35}, "bader_charge_of_the_bound_molecule_e": -0.03, "binding_energy_eV": {"r²SCAN+rVV10": -0.97, "rev-vdW-DF2": -0.85, "optB88-vdW": -1.08, "HSE06-D3(BJ)": -1.12, "ωB97M-V": -1.09, "spread": "0.27 eV (28%)"}, "vibrations": "calculated", "desorption": {"log10_prefactor_per_second_at_250_C": 17.8, "log10_rate_constant_per_second": {"r²SCAN+rVV10": [7.6, 9.6, 10.9], "rev-vdW-DF2": [9.0, 10.7, 11.8], "optB88-vdW": [6.2, 8.4, 9.9], "HSE06-D3(BJ)": [5.7, 8.1, 9.6], "ωB97M-V": [6.2, 8.4, 9.9], "spread": [3.3, 2.6, 2.2]}}}, "fastest_reaction_by_r²SCAN+rVV10_at_250_C": {"equation": "N–H* + HfCp₂Cl₂ → N–Hf(C₅H₅)₂Cl* + HCl", "sort": "exchange of its Cl with the face's N–H", "lengths_at_its_top_Å": {"N–H, parting": 1.49, "Hf–Cl, parting": 2.65, "Hf–N, forming": 2.22}, "reaction_energy_with_the_by_product_in_the_gas_eV": {"r²SCAN+rVV10": 0.54, "rev-vdW-DF2": 0.53, "optB88-vdW": 0.36, "HSE06-D3(BJ)": 0.37, "ωB97M-V": 0.43, "spread": "0.18 eV (33%)"}, "vibrations": "calculated", "log10_prefactor_per_second_at_250_C": 11.5, "notes_on_the_results": {"doubts": ["At its path's end the HCl has given its proton to another atom, so its desorption energy includes its forming again."]}}, "other_reactions": [{"equation": "N–H* + HfCp₂Cl₂ → N–Hf(C₅H₅)Cl₂* + CpH", "doubts": ["Some of these results are doubtful; see the notes after them."], "r²SCAN+rVV10": {"reaction_energy_with_the_by_product_in_the_gas_eV": 0.75, "the_same_with_the_product_settled_to_a_lower_form_which_the_rates_do_not_use_eV": 0.08}, "notes_on_the_results": {"doubts": ["A stretch of its way has no located saddle, and a higher one may lie there."]}}]}}, "inhibitor_on_the_clean_surfaces": {"W(110)": {"cell": "1.13 nm², 64 atoms before the gas, 3×3 k-points and 510 eV", "whole_molecule": {"held_by": "2 bonds between its S and the face's W", "shortest_distances_Å": {"its S to the face's W": 2.42}, "bader_charge_of_the_bound_molecule_e": -0.22, "binding_energy_eV": {"r²SCAN+rVV10": -2.16, "rev-vdW-DF2": -1.87, "optB88-vdW": -1.83, "spread": "0.33 eV (15%)"}, "vibrations": "calculated", "desorption": {"log10_prefactor_per_second_at_250_C": 18.3, "log10_rate_constant_per_second": {"r²SCAN+rVV10": [-6.5, -1.8, 1.4], "rev-vdW-DF2": [-3.0, 1.1, 3.8], "optB88-vdW": [-2.5, 1.5, 4.2], "spread": [4.0, 3.3, 2.8]}}}, "fastest_reaction_by_r²SCAN+rVV10_at_250_C": {"equation": "BuSH → SBu* + H*, by S–H scission", "doubts": ["Some of these results are doubtful; see the notes after them."], "sort": "scission of its S–H bond", "bader_charge_of_the_gas's_atoms_at_its_end_e": -1.09, "vibrations": "calculated", "notes_on_the_results": {"doubts": ["No barrier was found on the path to its product, so its rate is an upper limit."]}}, "other_reactions": [{"equation": "BuSH → C₄H₉* + S* + H*, in which further bonds part too", "doubts": ["Some of these results are doubtful; see the notes after them."], "notes_on_the_results": {"doubts": ["Bonds other than its own changed too, and the energies include that.", "A path with a saddle 0.62 eV lower was passed over, for its poorer product or its other stages.", "Its reaction energy is that of a lower form of the product, to which no way was calculated."]}}]}, "Si₃N₄": {"cell": "1.16 nm², 105 atoms before the gas, 1×1 k-points and 510 eV", "whole_molecule": {"held_by": "1 hydrogen bond between its H and the face's N and 1 hydrogen bond between its S and the face's H", "shortest_distances_Å": {"its H to the face's N": 2.03, "its S to the face's H": 2.5}, "bader_charge_of_the_bound_molecule_e": -0.04, "binding_energy_eV": {"r²SCAN+rVV10": -0.77, "rev-vdW-DF2": -0.71, "optB88-vdW": -0.87, "HSE06-D3(BJ)": -0.88, "ωB97M-V": -0.77, "spread": "0.17 eV (22%)"}, "vibrations": "calculated", "desorption": {"log10_prefactor_per_second_at_250_C": 17.4, "log10_rate_constant_per_second": {"r²SCAN+rVV10": [9.4, 10.9, 11.9], "rev-vdW-DF2": [10.1, 11.5, 12.4], "optB88-vdW": [9.9, 11.1], "HSE06-D3(BJ)": [8.0, 9.8, 11.0], "ωB97M-V": [9.4, 10.9, 11.9]}}}, "fastest_reaction_by_r²SCAN+rVV10_at_250_C": {"equation": "NH₂* + BuSH → SBu* + NH₃", "sort": "condensation of its S–H with the face's N–H group", "lengths_at_its_top_Å": {"S–H, parting": 2.42, "H–N, forming": 1.02, "Si–S, forming": 2.84}, "reaction_energy_with_the_by_product_in_the_gas_eV": {"r²SCAN+rVV10": -0.19, "rev-vdW-DF2": -0.22, "optB88-vdW": -0.29, "HSE06-D3(BJ)": -0.34, "ωB97M-V": -0.2, "spread": "0.15 eV (79%)"}, "the_same_with_the_product_settled_to_a_lower_form_which_the_rates_do_not_use_eV": {"r²SCAN+rVV10": -0.32, "rev-vdW-DF2": -0.33, "optB88-vdW": -0.42, "HSE06-D3(BJ)": -0.46, "ωB97M-V": -0.36, "spread": "0.14 eV (44%)"}, "desorption_barrier_of_the_by_product_eV": {"r²SCAN+rVV10": 0.54, "rev-vdW-DF2": 0.51, "optB88-vdW": 0.57, "HSE06-D3(BJ)": 0.56, "ωB97M-V": 0.55, "spread": "0.06 eV (11%)"}, "vibrations": "calculated", "log10_prefactor_per_second_at_250_C": 11.6}, "other_reactions": [{"equation": "BuSH → SBu* + H*, by S–H scission, opening one of the face's Si–N bonds", "notes_on_the_results": {"doubts": ["At 250 °C its product mostly falls back."]}}]}}, "inhibitor_layers": {"W(110)": {"form": "a layer of C₄H₉S from BuSH, held by S–W bonds (BuSH → C₄H₉S* + ½ H₂)", "molecules_in_the_cell": 9, "molecules_per_nm2": 6.1, "height_Å": 8.1, "bonds_to_the_face": {"S–W": {"for_each_molecule": 2.9, "mean_Å": 2.48}}, "share_of_the_face_hidden_from_above": 0.99, "widest_opening_from_above_Å": 0.4, "widest_opening_with_one_missing_Å": 3.0, "energy_of_adding_the_first_eV": {"r²SCAN+rVV10": -2.84, "rev-vdW-DF2": -2.58, "optB88-vdW": -2.56, "spread": "0.28 eV (10%)"}, "loss_by_heat": {"equation": "C₄H₉S* → C₄H₉* + S*", "doubts": ["Some of these results are doubtful; see the notes after them."], "vibrations": "calculated and estimated", "notes_on_the_results": {"doubts": ["By r²SCAN+rVV10 at 250 °C its product mostly falls back, so its rate of crossing is an upper limit on its decomposing by this path.", "In C₄H₉S* → C₄H₉* + S* nothing was followed to the gas. Its products were reached by no joined path, and may still lie far above their lowest places. So the molecule may decompose nearly as fast as it crosses that top.", "Its reaction energy is that of a lower form of the product, to which no way was calculated.", "The layer is crowded, in that its weakest molecule gains 0.6 eV less than a lone one in r²SCAN+rVV10. Any one molecule's loss can relieve that, so a fast loss may only thin the layer."]}}, "loss_by_H₂O": {"equation": "C₄H₉S* + H₂O → BuSH + OH*", "doubts": ["Some of these results are doubtful; see the notes after them."], "note": "In r²SCAN+rVV10 its top is crossed far faster than this, and the rate is set by the escape of what leaves.", "vibrations": "calculated", "notes_on_the_results": {"doubts": ["This is of H₂O's binding. The face has rearranged under the bound molecule, in that 1 of its W–S bonds parted. The binding includes that, and no barrier to it was searched for.", "The layer is crowded, in that its weakest molecule gains 0.6 eV less than a lone one in r²SCAN+rVV10. Any one molecule's loss can relieve that, so a fast loss may only thin the layer."]}}}, "Si₃N₄": {"height_Å": 4.0, "bonds_to_the_face": {"S–Si": {"for_each_molecule": 1.0, "mean_Å": 2.16}}, "share_of_the_face_hidden_from_above": 0.75, "widest_opening_with_one_missing_Å": 5.9, "face's_protons_left_in_the_cell": {"N–H": 9}, "energy_of_adding_the_first_eV": {"r²SCAN+rVV10": -0.42, "rev-vdW-DF2": -0.42, "optB88-vdW": -0.54, "HSE06-D3(BJ)": -0.61, "ωB97M-V": -0.45, "spread": "0.19 eV (45%)"}, "notes_on_the_results": {"doubts": ["By r²SCAN+rVV10 this form wouldn't be taken up in 100 s at 100 Pa and then stay for a second, between 100 and 300 °C, so the layer may not form."]}}}, "precursor_on_a_full_layer": {"W(110)": {"note": "These take the layer as given, though r²SCAN+rVV10 doesn't show it to stay at 150 or 250 or 350 °C.", "cell": "1.48 nm², with 210 atoms in the slab and its layer, 2×2 k-points and a cutoff of 510 eV", "whole_molecule": {"held_by": "no bond or hydrogen bond, going by distances", "shortest_distances_Å": {"its Cl to an inhibitor's H": 2.82}, "height_of_its_Hf_above_the_undisturbed_layer's_highest_heavy_atom_Å": 4.1, "bader_charge_of_the_bound_molecule_e": -0.07, "binding_energy_eV": {"r²SCAN+rVV10": -0.38, "rev-vdW-DF2": -0.34, "optB88-vdW": -0.52, "spread": "0.18 eV (47%)"}, "vibrations": "estimated", "desorption": {"log10_rate_constant_per_second": {"r²SCAN+rVV10": ["at once", "at once", "at once"], "rev-vdW-DF2": ["at once", "at once", "at once"], "optB88-vdW": [12.8, "at once", "at once"]}}}}, "Si₃N₄": "It wasn't calculated, since this layer isn't shown to stay at any of these temperatures, by any of the methods."}, "precursor_on_a_layer_with_one_molecule_missing": {"W(110)": {"note": "These take the layer as given, though r²SCAN+rVV10 doesn't show it to stay at 150 or 250 or 350 °C.", "cell": "1.48 nm², with 196 atoms in the slab and its layer, 2×2 k-points and a cutoff of 510 eV", "whole_molecule": {"held_by": "no bond or hydrogen bond, going by distances", "shortest_distances_Å": {"its H to an inhibitor's H": 2.14}, "height_of_its_Hf_above_the_undisturbed_layer's_highest_heavy_atom_Å": 2.5, "bader_charge_of_the_bound_molecule_e": -0.02, "binding_energy_eV": {"r²SCAN+rVV10": -0.63, "rev-vdW-DF2": -0.56, "optB88-vdW": -0.84, "spread": "0.28 eV (44%)"}, "vibrations": "estimated", "desorption": {"log10_prefactor_per_second_at_250_C": 17.6, "log10_rate_constant_per_second": {"r²SCAN+rVV10": [11.5, 12.7, "at once"], "rev-vdW-DF2": [12.3, "at once", "at once"], "optB88-vdW": [9.0, 10.7, 11.8], "spread": [3.3, null, null]}}}, "other_reactions": [{"equation": "HfCp₂Cl₂ → C₁₀H₉Cl₂Hf* + H*, by C–H scission", "doubts": ["Some of these results are doubtful; see the notes after them."], "r²SCAN+rVV10": {"reaction_energy_eV": 0.99}, "notes_on_the_results": {"doubts": ["The search met a form of the layer that lies 0.20 eV below the one that it was given, and its energies count from that.", "The search moved inhibitors by up to 1.7 Å across the face, and the energies include that. No barrier to those moves was calculated, so the layer may block more than this shows."]}}], "notes_on_the_results": {"doubts": ["The search met a form of the layer that lies 0.20 eV below the one that it was given, and its energies count from that."]}}, "Si₃N₄": "It wasn't calculated, since this layer isn't shown to stay at any of these temperatures, by any of the methods."}, "comparison": {"about": "These are calculated steps on ideal slabs, and no forecast of whether or where a film grows, even where the methods agree. A rule that we built on such steps called 22 of 50 published cases of selective deposition rightly (44%), where always saying “no selectivity” gets 25. What follows comes from the same states as the rates above. The precursor's uptake is how often an empty site gains it for at least a second. Where the bound molecule stays that long, every collision is assumed to count, less any that a calculated saddle before that state turns back. Otherwise it's the collisions times the chance of its likeliest reaction that leaves its central atom there. It has a range where a product can fall back or carry that atom off, or where the whole molecule, if it ignored its neighbours, would fill most sites but leaves within a second, as the further step that uses that state up takes a second or no time. Where r²SCAN+rVV10 has a by-product leave within that second, its calculated exit is the further step, and gives no range. By our own criterion the inhibitor stays where a lone molecule takes the layer's form within 100 s at 100 Pa, and then can't return to the gas within a second. A form that loses an H to a metal, or an acidic one to a bare metallic nitride's N or a metal's adsorbed O (whose hop to the metal is assumed), stays instead unless it's over 0.2 eV uphill in free energy, with that H adsorbed or gone as H₂ at 0.1 Pa, and always where we lack the H's energy. The layer is then taken to be complete, unless heat removes one of its molecules, or takes one over the top of a scission on a metal (other than a β hydrogen's), within a second, which may only thin it, and the precursor then has no rate. Nor has it where a form that wouldn't last crosses such a top, or loses one of two fragments other than H, sooner than it returns to the gas. Otherwise, where no form stays the surface is taken to be clean, though a few molecules may still break there, and where only another form does, whose layer wasn't calculated, the precursor has no rate. A layer is full by our own cut-off on what a further molecule gains, and a missing molecule's site is as it was before the inhibitor came. Further bonds, cross-links and reactions of a molecule's leftover ligands are left out, and only a few sorts of loss were searched. A form that has given off a by-product is assumed not to return, though on a hydroxylated oxide it might, by taking a neighbouring OH's proton.", "the_inhibitor's_fate": {"W(110)": {"r²SCAN+rVV10": ["thins or decomposes", "thins or decomposes", "thins or decomposes"], "rev-vdW-DF2": ["thins or decomposes", "thins or decomposes", "thins or decomposes"], "optB88-vdW": ["thins or decomposes", "thins or decomposes", "thins or decomposes"]}, "Si₃N₄": {"r²SCAN+rVV10": ["reacts too slowly to stay", "reacts too slowly to stay", "reacts too slowly to stay"], "rev-vdW-DF2": ["reacts too slowly to stay", "reacts too slowly to stay", "reacts too slowly to stay"], "optB88-vdW": ["reacts too slowly to stay", "reacts too slowly to stay", "reacts too slowly to stay"], "HSE06-D3(BJ)": ["reacts too slowly to stay", "reacts too slowly to stay", "reacts too slowly to stay"], "ωB97M-V": ["reacts too slowly to stay", "reacts too slowly to stay", "reacts too slowly to stay"]}}, "log10_of_the_precursor's_uptake_on_W(110)_over_that_on_Si₃N₄": {"without the inhibitor": {"r²SCAN+rVV10": [7.2, 6.7], "rev-vdW-DF2": [8.1, 7.3, 7.0], "optB88-vdW": [6.1, 5.6, 5.6]}}, "at_250_C": {"without the inhibitor": "By r²SCAN+rVV10, on W(110) the precursor binds by 2.3 eV and stays, and is assumed to be taken up at every collision, which is an upper limit, as any barrier on its way in is left out. On W(110) its bound state already has a bond far longer than in the gas, and so is partly reacted. On Si₃N₄ the precursor is taken up by reacting (N–H* + HfCp₂Cl₂ → N–Hf(C₅H₅)₂Cl* + HCl), at about 10^-3 s⁻¹. Its calculated uptake is at least tenfold faster on W(110) by all 3 methods."}}, "run_times": {"about": "Measured hours of all the calculations that this pair draws on, most of which other records share. A card is a GPU.", "programs": ["dft", "dft", "PET-MAD-S 1.6.0", "simple-dftd3 1.7"], "r²SCAN+rVV10": {"core_hours": 1616.08, "card_hours": 0.4}, "rev-vdW-DF2": {"core_hours": 217.34}, "optB88-vdW": {"core_hours": 243.17}, "HSE06-D3(BJ)": {"core_hours": 0.31, "card_hours": 0.12}, "ωB97M-V": {"core_hours": 0.86, "card_hours": 0.23}, "searches, and other runs": {"core_hours": 713.74, "card_hours": 0.28}}}